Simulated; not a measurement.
{"fragment": "SiH3", "formula": "SiH3", "face": "tetragonal MoSi₂(110)", "about": "Part of a network of reactions for the thermal atomic layer deposition of MoSi2 on itself. The slab was cut from the crystal at rev-vdW-DF2's lattice (a = 3.215, c = 7.867 Å), and is 6.8 Å thick, with its lowest 50% of atoms held and Mo and Si outermost. In rev-vdW-DF2 its surface energy is 8% above that of the lowest face that was tried, (112), at chemical potentials midway between those of the film's equilibria with its two neighbouring solids. In rev-vdW-DF2's tests of this slab with Cl, CO and an adatom, a finer k-mesh than the energies' moved an energy of adsorption by up to 0.005 eV (0.2%), a wider cell (where the site was the same) by 0.007 eV (0.3%), and more held layers by 0.04 eV (2.1%), where the percentages are of those energies' mean size. The film is taken to be this form of the crystal, though it may grow in another, or be amorphous.", "method": "Plane-wave PAW DFT. rev-vdW-DF2 made the structures and vibrations, from starts that learned potentials proposed, and r²SCAN+rVV10, optB88-vdW and RPBE are single points on those structures. optB88-vdW is close kin to rev-vdW-DF2, so their agreement shows little, and RPBE has no dispersion, so it binds large fragments too weakly. A star marks what is adsorbed. Each fragment is alone in its cell on a clean face, where a film that grows is crowded and rough. Energies are electronic, with no zero-point energy unless they say so. The slab is Mo28Si56, with its lowest 42 atoms held, in a cell of 1.25 nm² by 22.5 Å, with a dipole correction. Its k-mesh is 2×2 shifted for structures and 3×3 for energies, which are extrapolated from a Gaussian smearing of 0.2 eV. Each energy had a search for lower electronic states. rev-vdW-DF2's also tested for a magnet, and the other methods have spin only where it found one. Free molecules and solids were relaxed in rev-vdW-DF2 too, in cells and meshes of their own, and each method has one cutoff for them and the slab. Atoms count as bonded within 1.22 times the sum of their covalent radii plus 0.1 Å, and hollows of different stacking aren't told apart. Wavenumbers are with the slab held still, so by the reduced mass the stretch of a bond to one of its atoms is too low, by up to about half where that atom is much the lighter.", "search": "The learned potential PET-MAD relaxed 32 starts, which were made by docking it at random sites. It then tried 16 changes to the lowest. Another learned potential relaxed 96 more starts. DFT relaxed 3 of the proposed structures.", "known_errors": ["Against 9 binding energies of H, O and small molecules on Ru, Rh and Ir, derived from measurements, the mean absolute error was 0.33 eV (29% of the mean size) in rev-vdW-DF2, 0.49 (43%) in r²SCAN+rVV10, 0.33 (29%) in optB88-vdW and 0.29 (25%) in RPBE. In rev-vdW-DF2, all of them were too strong. RPBE's error is mostly that of NH₃ and two alkanes, which it binds too weakly or not at all. In rev-vdW-DF2, 7 differences between them of over 0.2 eV (0.61 on average) were 25% off, and 100% had the right sign. So rev-vdW-DF2 missed our pass mark (0.2 eV and 25%, with differences under 50% off and 85% right in sign). Trends between faces are barely tested. No measured case had a halogen, a precursor or a large ligand, or was on Mo or a compound.", "A random 75 early fragments were searched again, about three times as hard and from another seed. In rev-vdW-DF2 that found a state over 0.1 eV lower (3% of a mean formation energy) in 6 of them, by at most 0.8 eV. The larger ones among them had had about 50 to 65 starts on PET-MAD, where later ones have 112."], "formation_energy_eV": {"reaction": "SiH4(g) → SiH3* + 0.5 H2(g)", "rev-vdW-DF2": -1.02, "r²SCAN+rVV10": -1.04, "optB88-vdW": -0.93, "RPBE": -0.51, "range": "0.53 eV, 61% of their mean size (0.11 eV without RPBE)", "signs": "agree"}, "in_rev-vdW-DF2": {"bonded": "Si to 1 Mo and 1 Si; H to 1 Mo", "bonds_to_the_slab_Å": {"Si1–Si(s)": [2.33], "Si1–Mo(s)": [2.62], "H3–Mo(s)": [1.85]}, "own_bonds_Å": {"Si1–H2": 1.5, "Si1–H3": 1.69, "Si1–H4": 1.5}, "bader_charge_e": -0.2, "bader_charges_e": {"Si1": 1.63, "H2": -0.65, "H3": -0.54, "H4": -0.64}, "work_function_eV": {"clean": 4.45, "with_it": 4.5}, "d_band_centre_of_the_bonded_atoms_when_clean_eV": -0.11, "largest_move_of_a_slab_atom_Å": 0.23, "wavenumbers_cm-1": "92 172 299 367 469 609 647 899 1138 1447 2088 2117", "poses_and_their_eV_above_it_on_the_structures_mesh": [["Si to 1 Mo and 1 Si; H to 1 Mo", 0.0], ["Si to 1 Mo and 1 Si; H to 1 Mo", 0.08]], "structure_Å": "Si1 0.00 0.00 2.10; H2 1.11 0.45 3.00; H3 0.50 -1.58 1.79; H4 -1.23 -0.27 2.92; Si(s) -0.50 1.23 0.18; Mo(s) 0.37 -1.44 -0.05"}, "run_times": ["a search for a fragment's poses with the learned potential PET-MAD (88 atoms): 172 s on 16 vCPUs (Intel Xeon).", "relaxations with a learned potential, and not DFT (88 atoms): 12 s on one shared H100.", "rev-vdW-DF2 relaxation of a slab, 4 runs (84 to 88 atoms): 23 to 322 s each on 16 vCPUs (AMD EPYC, Intel Xeon).", "rev-vdW-DF2 single point on a slab, with a search for lower electronic states, 3 runs (84 to 88 atoms): 35 to 324 s each on 16 vCPUs (AMD EPYC, Intel Xeon).", "r²SCAN+rVV10 single point on a slab, with a search for lower electronic states, 2 runs (84 to 88 atoms): 173 to 251 s each on 16 vCPUs (Intel Xeon).", "optB88-vdW single point on a slab, with a search for lower electronic states, 2 runs (84 to 88 atoms): 53 to 63 s each on 16 vCPUs (Intel Xeon).", "RPBE single point on a slab, with a search for lower electronic states, 2 runs (84 to 88 atoms): 46 to 101 s each on 16 vCPUs (AMD EPYC, Intel Xeon).", "rev-vdW-DF2 force constants of an adsorbate by finite differences in the DFT code (88 atoms): 623 s on 16 vCPUs (Intel Xeon)."]}